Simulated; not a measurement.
{"property": "XPS core-level shifts at a defect", "host": "β-Si₃N₄", "formula": "Si3N4", "space_group": "P6_3/m", "defect": "B on a site of Si next to C on a site of N", "symbol": "B_Si–C_N(+2)", "charge": 2, "series": ["Core-level shifts of B in β-Si₃N₄", "Core-level shifts of the host's atoms around a guest on a site of Si next to C on a site of N in β-Si₃N₄"], "method": "Every value is calculated by DFT, and not measured, in the plane-wave PAW program VASP 6.6.1. The cell has 168 sites, on a lattice from r²SCAN in our DFT code, with one mean-value k-point, a cutoff of 410 eV and the PAW files B_GW, C, N and Si_GW. The start is the lowest state of this charge in an earlier search of many sites, shapes and spins, in r²SCAN and HSE06. Its relaxation is in the meta-GGA r²SCAN, as a closed shell. That state's bonds, charges and core levels are used to choose at most three atoms, within 5.5 Å of the defect. On that structure, r²SCAN, the screened hybrid HSE06 and the GGA PBEsol give each one's binding energy as the difference of two total energies (ΔSCF), without and with a whole core hole. Its electron leaves the cell, the valence electrons relax, and the atoms and the other core electrons are held. The hole has no spin, and there is no spin–orbit coupling. Such an energy holds a constant of the PAW file, so only its shift is given, from a reference in the same supercell. Our own code aligns each cell with the perfect one by its far atoms' core levels, and takes out the potential of a charged defect's images, as Kumagai and Oba's point charges (Phys. Rev. B 89, 195205) in the crystal's calculated static permittivity. Bader charges are from critic2, with the smooth valence density summed in the whole density's basins, so they can differ from all-electron ones. The warm-ups start from neutral atoms' density, which in a charged cell draws a harmless warning from VASP's mixer (BRMIX).", "definitions": "A positive shift is to a higher binding energy. It's that between two peaks of one sample, with one Fermi level, in the limit of few defects. A defect that moves the Fermi level also moves all the peaks together, which isn't counted. A charged defect's own potential is counted, with no screening by free carriers or by a nearby defect of the other sign. The initial-state part is from the Kohn–Sham core level in the ground state, and the screening part is the rest, which is negative where the electrons screen the hole better than at the reference. The final state is the one that an SCF with a closed shell reached, and there are no satellites, widths or intensities. Few atoms lie beside a dilute defect, so a shift doesn't show that its peak could be seen. A small v is a vacancy.", "lab_check": "This method missed its lab check, whose mark was a mean miss of 25%. On 36 shifts of a host's atom with one or two known bonds changed, r²SCAN's mean miss was 0.63 eV, or 56% of the measured shifts' mean size (59% in HSE06 and 52% in PBEsol). Of the 34 that were measured at 0.3 eV or more, it gave 33 the right sign and 1 almost no shift, but it gave the smaller shift of Si–H in silicon the wrong sign. All are lines of O, C, Si, Ge or As, so no metal's line was checked, and none was measured at a lone defect in a bulk crystal. They are of the same bond at a surface, at an interface or in a film, where its strain, screening and charge differ. Our shift was too large in 13 of the 14 where our defect was charged (mostly O–H), and too small in 15 of the 22 where it was neutral. On 6 shifts between two forms of a guest, mostly in heavily doped or implanted samples, r²SCAN's mean miss was 2.55 eV (89%), with every sign right. Most of that miss is from two shifts in SiO₂ between forms of opposite charge, which it made about 2.5 times too large.", "known_error": "In our tests in r²SCAN, a cell about twice as large moved 35 shifts at 16 charged defects by a mean 0.02 eV (1.5% of their mean size) and at most 0.08, and 12 shifts at 6 neutral ones by a mean 0.04 eV (6%) and at most 0.15, at a deep defect in silicon. A cutoff of 600 eV with harder PAW files for the light elements moved 20 shifts by a mean 0.01 eV (0.7%). Like atoms' core levels in the perfect cells differ by up to 0.04 eV, and mostly by under 0.01, so a shift of under 0.1 eV means little. Searching 61 defects again, with three times the random moves, found a lower state at 7 of their 183 stable charges (4%).", "notes": ["In our test on one pair of gas molecules, the frozen core of this PAW file for B made the B 1s shift 7% larger than all-electron ΔSCF's in PySCF."], "lines": [{"line": "B 1s", "atom": "B1", "which": "the defect's own B", "neighbours_in_r²SCAN": "3 N at 1.46 to 1.52 Å", "Bader_charge_in_r²SCAN_e": 2.22, "against": "the line of B_Si(-1) in the same crystal", "shift_eV": {"r²SCAN": 1.62, "HSE06": 1.68, "PBEsol": 1.47}, "agreement_between_methods": "The three methods agree on the sign. They span 0.21 eV, or 13% of their mean size.", "parts_in_r²SCAN_eV": {"initial_state": 1.59, "screening": 0.03}, "alignment_and_images_included_in_r²SCAN_eV": 1.28, "reference_sites_in_r²SCAN": [{"neighbours": "4 N at 1.60 to 1.62 Å", "Bader_charge_e": 2.23}]}, {"line": "C 1s", "atom": "C2", "which": "the defect's own C", "neighbours_in_r²SCAN": "1 N at 1.35 Å and 2 Si at 1.91 to 1.93 Å", "Bader_charge_in_r²SCAN_e": -0.54, "against": "the line of C_Si(0) in the same crystal", "no_value": {"r²SCAN": "With the core hole, the far atoms feel about half of the usual charge or less, by a rough test of ours. So unless a filled defect level is only polarised, the valence band may have given the defect much of an electron, leaving a hole spread over the cell, whose energy this cell can't give."}}, {"line": "N 1s", "atom": "N3", "which": "the N whose bonds the defect changes most, or one of several such, which is on or near a site of its own, 1.3 Å from the nearest part of the defect", "neighbours_in_r²SCAN": "1 C at 1.35 Å and 2 Si at 1.87 to 1.89 Å", "Bader_charge_in_r²SCAN_e": -1.79, "against": "the line of N on the same kind of site in the perfect crystal", "note": "With the hole the lowest empty level lies only 0.07 eV in r²SCAN and 0.03 eV in PBEsol above the highest filled one, at this k-point, and the far atoms feel only part of the charge that they do of a hole in the perfect crystal (74% in PBEsol). So some charge may have fallen towards that hole, or another final state may lie close by, and this shift is less sure.", "shift_eV": {"r²SCAN": 2.98, "HSE06": 3.14, "PBEsol": 2.83}, "shift_from_the_mean_line_of_all_its_sites_eV": {"r²SCAN": 2.68, "HSE06": 2.84, "PBEsol": 2.55}, "agreement_between_methods": "The three methods agree on the sign. They span 0.31 eV, or 10% of their mean size.", "parts_in_r²SCAN_eV": {"initial_state": 3.6, "screening": -0.62}, "alignment_and_images_included_in_r²SCAN_eV": 0.76, "reference_sites_in_r²SCAN": [{"share": 0.75, "neighbours": "3 Si at 1.73 to 1.74 Å", "Bader_charge_e": -2.31, "shift_from_the_mean_eV": 0.1}, {"is_this_atom's": true, "share": 0.25, "neighbours": "3 Si at 1.73 Å", "Bader_charge_e": -2.31, "shift_from_the_mean_eV": -0.3}]}], "structure_in_r²SCAN": {"shape": "One B lies 0.72 Å from a 4-fold site of Si, with 3 N at 1.46 to 1.52 Å. One C lies 0.92 Å from a 3-fold site of N, with 1 N at 1.35 Å and 2 Si at 1.91 to 1.93 Å. Those two atoms are 2.96 Å apart. Of the host's other atoms, these have drawn apart: Si–N from 1.73 to 2.78 Å. The site of N that holds C is of kind 2 of 2, which has 3 Si at 1.73 Å in the perfect crystal.", "largest_force_eV_per_Å": 0.02, "triplet_above_the_closed_shell_at_this_structure_and_k_point_eV": 1.84, "nearest_and_most_shifted_atoms": {"columns": "atom, x, y and z (Å from the defect's middle), Bader charge (e), and initial-state shift (eV; B 1s, C 1s, N 1s and Si 2p) from its own site in the perfect crystal, or for one of the defect's own atoms from its reference", "rows": ["B1 1.274 0.622 -0.432 +2.22 +1.59", "C2 -1.274 -0.622 0.432 -0.54 -2.42", "N3 -1.241 -0.592 1.777 -1.79 +3.60", "N4 0.572 1.907 -0.401 -2.26 +1.39", "N5 1.589 -0.056 -1.705 -2.26 +1.11", "N6 1.695 0.000 0.889 -2.26 +1.74", "Si7 -2.421 0.697 -0.330 +3.01 +0.89", "Si8 -1.135 -2.386 -0.329 +3.02 +0.79", "N9 -1.899 -3.040 1.066 -2.30 +0.66", "N10 -3.738 -0.425 -0.382 -2.25 +1.16", "Si11 -1.160 -2.357 2.445 +3.05 +1.25", "N12 -2.481 1.661 1.077 -2.31 +0.83", "Si13 -2.453 0.665 2.452 +3.06 +1.28", "Si14 3.122 -0.917 -1.835 +3.08 +0.69", "Si15 0.476 2.910 -1.858 +3.08 +0.74", "Si16 0.697 0.266 -3.197 +3.08 +0.91", "Si17 1.221 0.523 2.415 +2.95 +1.90", "N18 0.496 2.009 2.495 -2.29 +1.69", "N19 1.568 -0.175 3.903 -2.29 +1.66"]}, "references": {"B_Si(-1)": "One B lies on a 4-fold site of Si, with 4 N at 1.60 to 1.62 Å.", "C_Si(0)": "One C lies on a 4-fold site of Si, with 4 N at 1.52 to 1.54 Å."}, "primitive_cell_Å": ["0.0000 0.0000 -2.9061", "3.8027 -6.5865 0.0000", "-7.6055 0.0000 0.0000"], "supercell_matrix": [[0, 2, 1], [0, 1, -1], [-4, -1, 0]], "nearest_image_Å": 13.2}, "run_times": ["r²SCAN relaxation in VASP, with core levels and a triplet's single point, 2 runs (168 atoms): 603 to 1,923 s each on 16 vCPUs (AMD EPYC).", "r²SCAN relaxation of the perfect cell in VASP, with core levels and Bader charges (168 atoms): 447 s on 16 vCPUs (AMD EPYC).", "r²SCAN relaxation in VASP, with core levels, a triplet's single point and Bader charges (168 atoms): 821 s on 16 vCPUs (AMD EPYC).", "r²SCAN single point in VASP, and its Bader charges in critic2, 4 runs (168 atoms): 226 to 293 s each on 16 vCPUs (AMD EPYC, Intel Xeon).", "r²SCAN single points without a core hole and with each, in VASP, from a semilocal warm-up, 4 runs (168 atoms): 383 to 1,393 s each on 16 vCPUs (AMD EPYC, Intel Xeon).", "HSE06 single point without a core hole, in VASP, from a semilocal warm-up, 3 runs (168 atoms): 684 to 722 s each on 16 vCPUs (AMD EPYC, Intel Xeon).", "HSE06 single point with a core hole, in VASP, from a semilocal warm-up, 5 runs (168 atoms): 758 to 978 s each on 16 vCPUs (AMD EPYC, Intel Xeon).", "PBEsol single points without a core hole and with each, in VASP, from a semilocal warm-up, 3 runs (168 atoms): 235 to 1,135 s each on 16 vCPUs (AMD EPYC, Intel Xeon).", "PBEsol single point without a core hole, in VASP, from a semilocal warm-up (168 atoms): 168 s on 16 vCPUs (AMD EPYC)."]}